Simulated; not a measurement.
{"formula": "Ca8Pt2Sn", "space_group": "C2/m", "property": "electric field gradients and quadrupole couplings", "method": {"name": "r²SCAN", "program": "dft", "known_error": "These runs use's own PAW data, which differ from the ground state's."}, "notes": ["The gradients are for atoms at rest. Vzz is the tensor's principal value of largest size. A coupling is the size of eQVzz/h, for the isotope's tabulated quadrupole moment Q (Stone, IAEA, INDC(NDS)-0833, 2021). A site's number counts its element's sites in the structure's order.", "Spin–orbit coupling is left out, which can move the gradients at and beside Pt and Sn. In our tests it moved some heavy elements' by next to nothing, and Bi's in Bi₂Se₃ by over half.", "We haven't compared a gradient at Pt with measurement, so the known error doesn't cover it."], "caution": "Some of these results are doubtful; see the notes after them.", "values": {"sites": {"Ca1": {"Vzz_1e21_V_per_m2": 3.38, "asymmetry": 0.69, "isotope": "43Ca", "quadrupole_coupling_size_MHz": 3.33, "highest_NQR_line_MHz": 0.678}, "Ca2": {"Vzz_1e21_V_per_m2": 2.67, "asymmetry": 0.44, "isotope": "43Ca", "quadrupole_coupling_size_MHz": 2.63, "highest_NQR_line_MHz": 0.553}, "Ca3": {"Vzz_1e21_V_per_m2": 2.13, "asymmetry": 0.95, "isotope": "43Ca", "quadrupole_coupling_size_MHz": 2.1, "highest_NQR_line_MHz": 0.406}, "Pt": {"Vzz_1e21_V_per_m2": 7.1, "asymmetry": 0.68, "Vzz_axis": "along b"}, "Sn": {"Vzz_1e21_V_per_m2": 8.83, "asymmetry": 0.46}}}, "structure": {"cell": {"a": 9.193, "b": 13.427, "c": 5.585, "beta": 103.32}, "sites": [["Ca", "4g", 0, 0.2448, 0], ["Ca", "4i", 0.3767, 0, 0.1992], ["Ca", "8j", 0.1934, 0.1342, 0.5792], ["Pt", "4h", 0, 0.3166, 0.5], ["Sn", "2a", 0, 0, 0]], "relaxed_in": "r²SCAN", "starting_structure": "a calculated one from the Alexandria database"}, "ground_state": {"method": "r²SCAN", "program": "dft", "energy_above_hull_meV_per_atom": 68, "magnetic_order": "none"}, "notes_on_the_results": {"notes": ["By Löwdin's projections in the DFT code, Pt's d orbitals hold 9.18 electrons, and dxy + dx²−y² − (dxz + dyz)/2 − dz² is 0.00, with z along the axis of Vzz. These counts move charge from anions to cations, so they compare only between sites with like neighbours, and to about 0.03 electron. A positive imbalance makes Vzz more positive, but uneven p orbitals, which aren't counted, often outweigh it.", "The gradient at Pt is what is left of large parts that cancel.", "At Ca1, Ca2, Ca3 and Sn, a coarser mesh of k-points may change the gradient by up to a quarter, or by 0.04 × 10²¹ V/m² where it is small.", "Where the asymmetry is near 1, Vzz's sign and axis say little."]}, "run_times": {"this_property": ["r²SCAN single point with electric field gradients (11 atoms, 588 k-points): 2.8 min on 4 vCPUs (Intel Xeon).", "r²SCAN single point with electric field gradients on a coarser k-mesh as a check (11 atoms, 288 k-points): 60 s on 4 vCPUs (Intel Xeon).", "r²SCAN single point (11 atoms, 288 k-points): 12 s on 16 vCPUs (AMD EPYC).", "Together these used 19 vCPU-minutes."]}}